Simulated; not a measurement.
{"formula": "YAlO3", "space_group": "P6_3/mmc", "property": "relaxed structure and ground state", "method": {"name": "r²SCAN", "program": "ABINIT 10.8.3", "in_general": "The crystal is relaxed with density functional theory in ABINIT, a plane-wave PAW code, using r²SCAN, a meta-GGA functional, with spin. DFT starts from a learned potential's guess (PET-MAD or PET-OMat) where that lies near the starting structure, and from the starting structure too where the guess goes far. A few collinear magnetic orders are tried wherever a moment survives, and the relaxation keeps the starting symmetry unless such an order lowers it. All this is at 0 K, for perfectly ordered crystals, without zero-point energy, spin–orbit coupling, a Hubbard U or long-range dispersion forces. ABINIT's PAW files are the JTH set, which was made with PBE.", "caveats": ["With this program's PAW files, the formation energies of some oxides, nitrides and fluorides lay 0.04 to 0.07 eV per atom from another program's in tests.", "This hexagonal YAlO₃ follows an early report. A later study finds that compound to hold carbonate."]}, "values": {"volume_Å3_per_atom": 11.76, "density_g_per_cm3": 4.63, "formation_energy_eV_per_atom": -3.519, "band_gap_eV": 4.36, "least_direct_gap_eV": 4.69, "magnetic_order": "none"}, "structure": {"cell": {"a": 3.455, "c": 11.371}, "sites": [["Y", "2a", 0, 0, 0], ["Al", "2c", "1/3", "2/3", 0.25], ["O", "2b", 0, 0, 0.25], ["O", "4f", "1/3", "2/3", 0.0915]], "relaxed_in": "r²SCAN", "starting_structure": "a calculated one from the Materials Project", "before_relaxation": {"space_group": "P6_3/mmc", "cell": {"a": 3.489, "c": 11.484}, "sites": [["Y", "2a", 0, 0, 0], ["Al", "2c", "1/3", "2/3", 0.25], ["O", "2b", 0, 0, 0.25], ["O", "4f", "1/3", "2/3", 0.0917]]}}, "notes_on_the_results": {"notes": ["Relaxed YAlO₃: space group P6_3/mmc, 10 atoms in the primitive cell, 11.76 Å³ per atom, 4.63 g/cm³", "Neighbours: Y has 8 O (6 at 2.25 and 2 at 2.84 Å). Al has 5 O (2 at 1.80 and 3 at 1.99 Å) [AlO₅ trigonal bipyramid]. O1 has 3 Al at 1.99 Å and 2 Y at 2.84 Å. O2 has 1 Al at 1.80 Å and 3 Y at 2.25 Å. The shortest Y–Y distance is 3.46 Å, Al–Al 3.46 Å and Y–Al 3.47 Å.", "Formation energy: −3.519 eV per atom, from hcp Y (space group P6_3/mmc, ferromagnetic in r²SCAN, unlike the real metal; the moments lower it by about 40 meV per atom), fcc Al (space group Fm-3m) and O₂ molecules.", "Magnetism: no moments survive from a start with parallel spins.", "Band gap (r²SCAN): 4.36 eV, indirect, from K to Γ. The least direct gap is 4.69 eV, at Γ."]}, "run_times": {"this_calculation": ["The learned potential PET-MAD, first guess at the structure, which DFT may not use (10 atoms): 9 s on 4 vCPUs (Intel Xeon).", "ABINIT, r²SCAN single point, 2 runs (10 atoms): 84 s (243 k-points) and 93 s (54 k-points, spin-polarised, light settings) on 16 vCPUs (AMD EPYC).", "The learned potential PET-OMat, finite-difference Hessian to precondition DFT's relaxation (10 atoms): 8 s on 4 vCPUs (Intel Xeon).", "ABINIT, r²SCAN relaxation (10 atoms, 54 k-points, 2 steps): 95 s on 16 vCPUs (AMD EPYC).", "ABINIT, r²SCAN single point with band energies (10 atoms, 98 k-points, bands at 64 k-points): 1.9 min on 16 vCPUs (AMD EPYC).", "Together these used 1.7 vCPU-hours."]}}